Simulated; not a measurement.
{"material": "amorphous Zn₆₄Ga₃₁In₅ oxide", "family": "amorphous oxide semiconductors", "design": {"base": "Zn", "second": "In", "second_percent": 5, "third": "Ga", "third_percent": 31, "fourth": null, "fourth_percent": 0}, "nominal_atomic_percent": {"Ga": 14.22, "In": 2.29, "O": 54.13, "Zn": 29.36}, "method": "The learned potential PET-MAD-S 1.6 cooled 6 melts of about 97 atoms (starting temperature 2600 to 3200 K) at 58 to 71 K/ps, with its pressure corrected to DFT's, to 45% of their starting temperature, and then to 300 K in a few ps. r²SCAN+rVV10 then relaxed each glass's atoms and volume at 0 K. Springs kept the hot anions from pairing. So fast a quench leaves more disorder than a real glass has, and the composition may really crystallise or unmix. VASP then calculated the cells in r²SCAN+rVV10 at one k-point, without spin. A cell counts as relaxed if no force is over 0.15 eV/Å. A learned potential proposes how the ions follow a strain or a field, and directions in which it slides are pinned. That can leave one cell's modulus a fifth too high. The moduli are Voigt's averages, an upper bound. Neighbours are counted within 1.32 times the cation's usual distance to its three nearest anions, and their means are over the cations. The mean bond length averages each kind of bond's median. The formation energy is from the elements' crystals and molecules, whose runs had their own cutoff and k-meshes, with no correction. The electrons' responses are plain r²SCAN's. ε∞ is from our DFT code, by perturbation theory on a 3×3×3 mesh, with the cells as VASP had relaxed them. The ions' part of κ is VASP's, with Born charges from a finite field at one k-point. The spectrum is VASP's, of independent electrons on a 3×3×3 mesh, with the empty bands raised by HSE06's shift. Tauc's line is fitted where α is 30,000 to 200,000 per cm, and no gap is given where it ends well below the cells' lowest transitions. The index is at 633 nm, from our DFT code's ε∞, with that spectrum's dispersion.", "check_against_measurements": {"summary": "Against measurements on dense films and bulk glasses of oxides and oxynitrides, this method's mean error, and its root-mean-square error in a change, were: density 1% low and 5% (45 cases); Young's modulus 18% low and 21% (29 cases); index 1% high and 3% (34 cases); dielectric constant κ 3% low and 37% (76 cases); Tauc gap 13% low and 23% (31 cases, and 1 with no value). Over amorphous materials of all sorts, they were 1% high and 2% for 50 bond lengths, and 1% high and 13% for 53 coordination numbers. No formation energy or thermal conductivity was compared. Those cases had ε∞ from VASP's finite field at one k-point, so the index and κ with our DFT code's ε∞ haven't been compared with measurements.", "properties": {"density": {"bar": "met", "least_change_taken_as_resolved": "12%"}, "Young's modulus": {"bar": "missed, with an error in a change of 21% (23% among films), against a bar of 11% and 64% for predicting no change", "least_change_taken_as_resolved": "26%"}, "refractive index": {"bar": "missed, with an error in a change of 4.1% among films, against a bar of 3.5% and 19% for predicting no change", "least_change_taken_as_resolved": "7%"}, "dielectric constant κ": {"bar": "missed, with an error in a change of 37% (45% among films), against a bar of 15% and 90% for predicting no change", "least_change_taken_as_resolved": "57%"}, "mean bond length": {"bar": "missed, with an error in a change of 2.7% among films, against a bar of 2% and 22% for predicting no change", "least_change_taken_as_resolved": "4%"}, "mean coordination number": {"bar": "missed, with an error in a change of 13% (15% among films), against a bar of 10% and 69% for predicting no change", "least_change_taken_as_resolved": "17%"}}}, "density_g_per_cm3": {"mean": 5.49, "standard_error": 0.045, "cells": 6}, "youngs_modulus_gpa": {"mean": 98.788, "standard_error": 3.684, "cells": 6}, "refractive_index": {"mean": 2.053, "standard_error": 0.01, "cells": 4}, "static_dielectric_constant": {"mean": 12.909, "standard_error": 0.464, "cells": 4}, "mean_coordination": {"mean": 4.276, "standard_error": 0.05, "cells": 6}, "mean_bond_length_angstrom": {"mean": 1.955, "standard_error": 0.005, "cells": 6}, "formation_energy_ev_per_atom": {"mean": -1.718, "standard_error": 0.007, "cells": 6}, "reuss_lower_bound_on_youngs_modulus_gpa": 92.382, "neighbours": {"Ga": {"O": {"number": 4.337, "median_distance_angstrom": 1.875}}, "In": {"O": {"number": 5.308, "median_distance_angstrom": 2.135}}, "O": {"Ga": {"number": 1.139, "median_distance_angstrom": 1.875}, "In": {"number": 0.218, "median_distance_angstrom": 2.135}, "Zn": {"number": 2.269, "median_distance_angstrom": 1.978}}, "Zn": {"O": {"number": 4.169, "median_distance_angstrom": 1.978}}}, "notes_on_the_results": {"remarks": ["HSE06's highest filled and lowest empty levels at Γ, which may be a defect's, lie 2.52, 2.36, 2.62, 2.79 eV apart in the cells. It puts the six levels on each side of the gap 1.27 eV further apart, on average, than r²SCAN does.", "No Tauc gap is given, since the fitted line ends below the cells' lowest transitions.", "The cells' own indices are 2.030, 2.061, 2.075, 2.047, and those cells' mean density is 5.519 g/cm³."]}, "run_times": ["r²SCAN response to a field in our DFT code, 4 runs (96 to 98 atoms): 24 to 29 s each on one H100."]}